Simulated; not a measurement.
{"formula": "C24H24Cl6Cu2N4O8", "space_group": "P-1", "property": "altermagnetism and spin splitting", "method": {"name": "r²SCAN+rVV10", "program": "dft", "known_error": "Its classing of a given order agreed with a second analysis for all 137 antiferromagnets in our tests, so it is as sure as the calculated order and structure."}, "notes": ["The remaining notes are on the crystal's structure and ground state.", "Without a U, the gap in r²SCAN+rVV10 of a compound with moments on an open d shell can be several times too narrow.", "r²SCAN+rVV10 can choose the wrong magnetic order, or give one to a crystal that really has none."], "values": {"is_altermagnet": false, "largest_spin_moment_within_a_sphere_μB": 0.67}, "structure": {"cell": {"a": 7.467, "b": 7.776, "c": 13.638, "alpha": 103.65, "beta": 103.55, "gamma": 89.07}, "sites": [["N", "2i", 0.1182, 0.2871, 0.2108], ["N", "2i", 0.1284, 0.2898, 0.3098], ["H", "2i", -0.0033, 0.7503, 0.5793], ["H", "2i", 0.0358, 0.7703, 0.9383], ["H", "2i", 0.0829, 0.3823, 0.6714], ["H", "2i", 0.0987, 0.9294, 0.437], ["H", "2i", 0.1853, 0.053, 0.025], ["H", "2i", 0.211, 1.0183, 0.5705], ["H", "2i", 0.2716, 0.2576, 0.7163], ["H", "2i", 0.2666, 0.4808, 0.7809], ["H", "2i", 0.2939, 0.8775, 0.7077], ["H", "2i", 0.2619, 0.575, 0.2238], ["H", "2i", 0.317, 0.0437, 0.4727], ["H", "2i", 0.4499, 0.1894, 0.1647], ["Cu", "2i", 0.3748, 0.4165, 0.4234], ["C", "2i", 0.0164, 0.7648, 0.6622], ["C", "2i", 0.0342, 0.778, 0.8597], ["C", "2i", 0.1788, 0.8344, 0.7332], ["C", "2i", 0.1886, 0.8469, 0.8375], ["C", "2i", 0.231, 0.3886, 0.705], ["C", "2i", 0.2302, 0.9535, 0.4938], ["C", "2i", 0.2519, 0.6753, 0.1793], ["C", "2i", 0.3235, 0.0287, 0.0144], ["C", "2i", 0.3271, 0.7839, 0.4968], ["C", "2i", 0.3351, 0.4364, 0.6325], ["C", "2i", 0.3487, 0.9244, 0.9203], ["C", "2i", 0.4727, 0.1044, 0.0936], ["O", "2i", 0.2585, 0.6467, 0.4288], ["O", "2i", 0.2656, 0.3806, 0.5364], ["O", "2i", 0.473, 0.7912, 0.5678], ["O", "2i", 0.4853, 0.5264, 0.6719], ["Cl", "2i", 0.0146, 0.7021, 0.1263], ["Cl", "2i", 0.3666, 0.5982, 0.078], ["Cl", "2i", 0.3555, 0.8763, 0.2628]], "relaxed_in": "r²SCAN+rVV10", "starting_structure": "a measured one from the Crystallography Open Database"}, "ground_state": {"method": "r²SCAN+rVV10", "program": "dft", "energy_above_hull_meV_per_atom": 301, "magnetic_order": "antiferromagnetic"}, "notes_on_the_results": {"notes": ["In the calculated order, spins are opposed in all of the Cu–Cu pairs at 2.55 Å. The real crystal's pattern can be another.", "It isn't an altermagnet, since an inversion takes one spin's atoms to the other's, which makes the two spins' bands the same at every k-point. None of the orders that were searched is one.", "The remaining notes are on the crystal's structure and ground state.", "Its volume ends 6% smaller than in the measured structure from which it began. The calculation leaves out thermal and zero-point expansion."]}}